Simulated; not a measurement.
{"formula": "Na4US5", "space_group": "I4/m", "property": "Bader charges", "method": {"name": "r²SCAN, with Bader's analysis of the density", "program": "our DFT code", "known_error": "In our tests on over 100 crystals, our DFT code's and VASP's mean charges of an element differed by 0.01 e in the median, and by about 0.3 e at most, in perchlorates, where our DFT code's match a calculation with all the electrons."}, "notes": ["Sites are numbered by element in the order of the structure's list, and are given only where an element's atoms differ by 0.05 e or more.", "A Bader charge is not an oxidation state: in a salt it's usually smaller, and in an alloy it also counts how the atoms share the space.", "Our own script averages the atoms' charges, and gives any maximum of the density on a bond between two like atoms of a non-metal or metalloid to those atoms.", "The values leave out spin–orbit coupling.", "The remaining notes are on the crystal's structure and ground state.", "With spin–orbit coupling a gap in r²SCAN is usually too narrow, so it needn't be nearer the real one than the gap without."], "values": {"mean_charges_e": {"Na": 0.86, "U": 2.2, "S": -1.13}, "charges_of_unlike_sites_e": {"S1": -1.19, "S2": -1.12}, "mean_basin_volumes_Å3": {"Na": 9.1, "U": 17.8, "S": 33.5}}, "structure": {"cell": {"a": 8.969, "c": 5.518}, "sites": [["Na", "8h", 0.1988, 0.4006, 0], ["U", "2a", 0, 0, 0], ["S", "2b", 0, 0, 0.5], ["S", "8h", 0.0836, 0.7326, 0]], "relaxed_in": "r²SCAN", "starting_structure": "a calculated one from the Open Quantum Materials Database"}, "ground_state": {"method": "r²SCAN", "program": "our DFT code", "energy_above_hull_meV_per_atom": 31, "magnetic_order": "none"}, "notes_on_the_results": {"notes": ["The remaining notes are on the crystal's structure and ground state.", "At its size, the gap in r²SCAN is typically 20 to 40% too narrow, by our tests, and can be under half the real one."]}, "run_times": {"this_property": ["Our DFT code, r²SCAN single point with Bader charges (10 atoms, 180 k-points): 19 s on 4 vCPUs (Intel Xeon)."]}}